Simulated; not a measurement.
{"formula": "BiIn2S4", "space_group": "Imma", "property": "Seebeck coefficient against doping and temperature", "of": {"carriers": "holes"}, "method": {"name": "Boltzmann equation at a constant relaxation time, on r²SCAN's bands with spin–orbit coupling and without rVV10", "program": "The DFT code and BoltzTraP2 26.3.1", "known_error": "In our tests on six undoped semimetals at 300 K, it had the wrong sign in four, and missed the measured coefficients by 9 to 177 μV/K. In later tests with the DFT code on ScAs and WSi₂, whose bands overlap by over 1 eV, it had the right signs, and missed their small coefficients by up to 7 μV/K. Our only test on a doped crystal whose bands overlap by over 0.1 eV in r²SCAN was Cu₃SbSe₄, which is really a semiconductor, and there it missed measured coefficients by up to 340 μV/K."}, "notes": ["Each mass is that of one parabolic band with as many holes and the same conductivity or Seebeck coefficient. Those are of the holes alone, and count the undoped crystal's own among them. The Seebeck mass is null where no such band was found.", "The values without an axis are for grains of all orientations side by side.", "While one sign of carrier conducts, the coefficient depends on how the relaxation time changes with energy, and not on its length. The second set of values has scattering in proportion to the density of states, which in doped crystals missed measurements by more, nearly always falling short, and sometimes had the wrong sign. Among undoped semimetals it had the measured sign in CoSi, NbP, NbAs, TaAs and ScAs, but on r²SCAN's bands not in Fe₂VAl.", "Doping only moves the Fermi level in the static crystal's bands, which is crude at 10²¹ per cm³. Phonon drag and polarons are left out, and whether the crystal can be so doped or so heated isn't calculated.", "The remaining notes are on the crystal's structure and ground state.", "Another structure of this formula, one built by analogy with a form of BiGa₂S₄, in space group P4/nnc, lies 79 meV per atom below the crystal."], "caution": "Some of these results are doubtful; see the notes after them.", "structure": {"cell": {"a": 7.875, "b": 8.095, "c": 11.25}, "sites": [["Bi", "4a", 0, 0, 0], ["In", "4c", 0.25, 0.25, 0.25], ["In", "4e", 0, 0.25, 0.6342], ["S", "8h", 0, 0.024, 0.2501], ["S", "8i", 0.2487, 0.25, 0.0102]], "relaxed_in": "r²SCAN+rVV10", "starting_structure": "a calculated one from the Alexandria database"}, "values": {"net_doping_per_cm3": [1e+18, 1e+19, 1e+20, 1e+21], "seebeck_coefficient_microvolt_per_K": {"300 K": [-3, -3, -3, -6], "600 K": [-6, -6, -7, -11], "900 K": [-9, -9, -10, -16]}, "seebeck_coefficient_with_scattering_by_density_of_states_microvolt_per_K": {"300 K": [14, 14, 13, 6], "600 K": [23, 23, 22, 13], "900 K": [29, 29, 28, 19]}, "seebeck_coefficient_by_axis_microvolt_per_K": {"a": {"300 K": [1, 1, 0, -4], "600 K": [0, 0, 0, -8], "900 K": [-2, -2, -3, -12]}, "b": {"300 K": [-7, -7, -7, -7], "600 K": [-14, -14, -14, -15], "900 K": [-19, -19, -19, -21]}, "c": {"300 K": [0, 0, -1, -4], "600 K": [-1, -1, -1, -8], "900 K": [-2, -2, -3, -11]}}, "conductivity_over_relaxation_time_1e18_per_ohm_m_s": {"300 K": [180, 180, 180, 170], "600 K": [180, 180, 180, 170], "900 K": [180, 180, 180, 170]}, "conductivity_over_relaxation_time_by_axis_1e18_per_ohm_m_s": {"a": {"300 K": [140, 140, 140, 140], "600 K": [140, 140, 140, 140], "900 K": [140, 140, 140, 130]}, "b": {"300 K": [240, 240, 240, 220], "600 K": [240, 240, 240, 220], "900 K": [240, 240, 230, 220]}, "c": {"300 K": [170, 170, 170, 170], "600 K": [170, 170, 170, 160], "900 K": [160, 160, 160, 160]}}, "undoped_seebeck_coefficient_microvolt_per_K": {"300 K": -3, "600 K": -6, "900 K": -9}, "undoped_seebeck_coefficient_with_scattering_by_density_of_states_microvolt_per_K": {"300 K": 14, "600 K": 23, "900 K": 29}, "undoped_seebeck_coefficient_by_axis_microvolt_per_K": {"a": {"300 K": 1, "600 K": 0, "900 K": -2}, "b": {"300 K": -7, "600 K": -14, "900 K": -19}, "c": {"300 K": 0, "600 K": -1, "900 K": -2}}, "undoped_conductivity_over_relaxation_time_1e18_per_ohm_m_s": {"300 K": 180, "600 K": 180, "900 K": 180}, "undoped_conductivity_over_relaxation_time_by_axis_1e18_per_ohm_m_s": {"a": {"300 K": 140, "600 K": 140, "900 K": 140}, "b": {"300 K": 240, "600 K": 240, "900 K": 240}, "c": {"300 K": 170, "600 K": 170, "900 K": 160}}, "undoped_carriers_of_each_sign_per_cm3": {"300 K": 2.4e+21, "600 K": 2.4e+21, "900 K": 2.4e+21}, "fermi_level_below_the_valence_band_top_eV": {"300 K": [0.63, 0.63, 0.64, 0.73], "600 K": [0.64, 0.64, 0.65, 0.74], "900 K": [0.65, 0.65, 0.66, 0.75]}, "conductivity_mass_in_electron_masses": {"300 K": [0.79, 0.79, 0.79, 0.88], "600 K": [0.81, 0.81, 0.81, 0.9], "900 K": [0.84, 0.84, 0.84, 0.93]}, "seebeck_mass_in_electron_masses": {"300 K": [0.37, 0.37, 0.34, null], "600 K": [0.36, 0.36, 0.34, null], "900 K": [0.35, 0.35, 0.33, 0.12]}, "overlap_of_these_bands_eV": 1.9}, "ground_state": {"method": "r²SCAN+rVV10", "program": "dft", "energy_above_hull_meV_per_atom": 120, "magnetic_order": "none"}, "notes_on_the_results": {"notes": ["The undoped crystal's own electrons and holes change the coefficient by 10 μV/K or more up to 10²¹ per cm³ at 300 K, up to 10²¹ at 600 K and up to 10²¹ at 900 K, and the second set's often at heavier doping and lower temperature too. Those values, of which some even have their sign reversed, hang on the overlap, and on giving electrons and holes the same relaxation time. r²SCAN can close a real gap. HSE06 gives these bands no gap.", "The bands have an overlap of 1.90 eV, against an overlap of 1.99 eV without spin–orbit coupling. A narrow gap or an overlap can change much with the method, and these results with it.", "Within 0.3 eV of their top, the valence bands have maxima at the zone-boundary point k = (0.5, 0.5, 0.5) (2 valleys) and at a point near k = (0.14, 0.72, 0) (2 valleys, 0.23 eV lower). Here k is in the reciprocal axes of the conventional cell. Valleys with a barrier of under 15 meV between them count as one.", "BoltzTraP2 interpolated the bands from 691 k-points that symmetry leaves distinct, and misses further points in and around the overlap by about 1 meV.", "If the real crystal has a gap, even HSE06 may leave it too narrow or closed, since the structure was relaxed without one, which can move the bonds that set it.", "The undoped values hang on the overlap, and the coefficient above all on the assumption that electrons and holes have the same relaxation time. At 300, 600 and 900 K the two sets disagree even in its sign, so the bands alone don't settle it.", "No doping that was calculated gives the coefficient the carriers' own sign, so they have no power factor.", "The remaining notes are on the crystal's structure and ground state.", "Spin–orbit coupling takes the ground state's density of states at the Fermi level from 0.25 to 0.30 per eV per atom."]}, "run_times": {"this_property": ["r²SCAN single point (14 atoms, 3×3×3 k-mesh): 8 s on 4 vCPUs (AMD EPYC).", "r²SCAN single point (14 atoms, 288 k-points): 7 s on 16 vCPUs (AMD EPYC).", "r²SCAN single point with band energies (14 atoms, 5×5×5 k-mesh, bands at 102 k-points): 12 s on 16 vCPUs (AMD EPYC).", "r²SCAN+SOC single point with band energies, 4 runs (14 atoms, 144 k-points): from 45 s (bands at 27 k-points) to 4.5 min (bands at 256 k-points) on 16 vCPUs (Intel Xeon), summing to 9.8 min.", "BoltzTraP2, band interpolation and Boltzmann transport (14 atoms, 10 bands, 691 irreducible k-points): 17 s on 4 vCPUs (AMD EPYC).", "BoltzTraP2, band interpolation and search for valleys (14 atoms, 10 bands, 691 irreducible k-points): 12 s on 4 vCPUs (AMD EPYC).", "Together these used 2.7 vCPU-hours."]}}